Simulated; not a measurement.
{"formula": "BAs", "space_group": "F-43m", "property": "a first look at the phonon spectrum and its stability", "method": {"name": "harmonic phonons in a learned potential, starting from the crystal as relaxed in r²SCAN", "program": "the learned potential PET-MAD", "settings": {"potential": "PET-MAD"}, "run_in": "PET-MAD", "by_quantity": ["standard entropy: PET-MAD, harmonic, on a structure that the potential relaxed and DFT didn't, at 298 K", "heat capacity: PET-MAD, harmonic, at constant volume, on a structure that the potential relaxed and DFT didn't, at 298 K", "highest phonon at Γ without LO–TO splitting: PET-MAD, harmonic, on a structure that the potential relaxed and DFT didn't"], "in_general": "The potential, and not DFT, relaxes the crystal. Force constants come from moving each atom in a supercell. A potential has no electric fields or spins, so the LO–TO splitting is missing. In PET-MAD, 14 of 217 non-magnetic crystals known at room temperature have imaginary modes, and nine in ten of the stable ones' entropies lie within 8% of measured ones (CRC Handbook; Robie and Hemingway, 1995). The potential gives the forces, and no DFT is run. Our own scripts relax the crystal, and find the force constants and frequencies at the calculated wavevectors. phonopy interpolates, and the scripts sum over its modes."}, "notes": ["Harmonic phonons in the learned potential PET-MAD, which learned r²SCAN, from moving each atom in a supercell at least 16 Å across. The potential itself relaxed the crystal, to 13.69 Å³ per atom, and every value here is for that structure, which DFT didn't relax. The potential has no electric fields, so a polar insulator's LO–TO splitting is missing, and the top of its spectrum may be too low.", "Dispersion: every mode's frequency in cm⁻¹ along three lines from Γ, in the reciprocal axes of the conventional cell, up to the wave that doubles the primitive cell. A point with * is interpolated."], "structure": {"cell": {"a": 4.784}, "sites": [["B", "4a", 0, 0, 0], ["As", "4c", 0.25, 0.25, 0.25]], "relaxed_in": "r²SCAN", "starting_structure": "a measured one from the Crystallography Open Database"}, "values": {"has_no_imaginary_phonon_by_a_learned_potential": true, "lowest_optical_phonon_at_Γ_(negative_if_imaginary)_by_a_learned_potential_in_cm⁻¹": 676, "highest_phonon_at_Γ_without_the_LO_shift_by_a_learned_potential_in_cm⁻¹": 676, "lowest_phonon_among_the_waves_that_double_the_cell_(negative_if_imaginary)_by_a_learned_potential_in_cm⁻¹": 135, "most_imaginary_phonon_(negative_or_0_if_there_is_none)_by_a_learned_potential_in_cm⁻¹": 0, "top_of_the_phonon_spectrum_by_a_learned_potential_in_cm⁻¹": 718, "mean_phonon_frequency_by_a_learned_potential_in_cm⁻¹": 423, "ratio_of_the_lowest_phonon_gap's_upper_edge_to_its_lower_(1_if_there_is_no_gap)_by_a_learned_potential": 1.92, "zero-point_energy_by_a_learned_potential_in_meV_per_atom": 78.6, "vibrational_entropy_at_298_K_by_a_learned_potential_in_J/(K·mol_of_atoms)": 16.2, "harmonic_heat_capacity_at_298_K_by_a_learned_potential_in_J/(K·mol_of_atoms)": 17.4}, "notes_on_the_results": {"notes": ["Stability: no mode is imaginary at the wavevectors that were calculated, and the interpolation finds none between them, though it can miss a weak instability to a uniform strain.", "At Γ the optical modes are at 676 (×3) cm⁻¹. The whole spectrum's top is 718 cm⁻¹.", "On the zone's boundary, where a wave doubles the cell, the lowest mode at each point is 135 cm⁻¹ at L and 193 cm⁻¹ at X. The softest has 90% of its kinetic energy on As, and moves the atoms mostly across the wavevector. As moves furthest.", "Branches, with each element's share of their kinetic energy: 3 from 0 to 310 cm⁻¹ (94% As); 3 from 595 to 718 cm⁻¹ (94% B). The gap between them is 285 cm⁻¹ wide, and the frequency of its upper edge is 1.92 times that of its lower edge.", "The mean frequency is 423 cm⁻¹. By element it is 615 for B and 230 for As. At 298 K the root-mean-square displacement along one axis is 0.067 Å for B and 0.056 Å for As.", "The zero-point energy is 78.6 meV per atom, and the vibrational free energy, with it, is 57 meV per atom at 298 K, −17 at 600 K and −170 at 1000 K. At 298 K the entropy is 16.2 and the heat capacity at constant volume 17.4 J/(K·mol of atoms), which is 70% of 3R. These leave out anharmonicity, thermal expansion and any part of the electrons or spins.", "Along (ζ, 0, 0), ζ = 0: 0 (×3), 676 (×3); ζ = 1/4*: 87 (×2), 117, 658 (×2), 685; ζ = 1/2: 150 (×2), 218, 626 (×2), 703; ζ = 3/4*: 182 (×2), 286, 607 (×2), 714; ζ = 1: 193 (×2), 310, 604 (×2), 718.", "Along (ζ, ζ, 0), ζ = 0: as above; ζ = 1/4: 96, 122, 165, 649, 658, 677; ζ = 1/2: 159, 213, 250, 618, 627, 674; ζ = 3/4: 186, 242, 277, 595, 608, 692; ζ = 1: 193 (×2), 310, 604 (×2), 718.", "Along (ζ, ζ, ζ), ζ = 0: as above; ζ = 1/8*: 65 (×2), 114, 667 (×2), 674; ζ = 1/4*: 109 (×2), 211, 652 (×2), 674; ζ = 3/8*: 129 (×2), 274, 646 (×2), 679; ζ = 1/2: 135 (×2), 295, 646 (×2), 682."]}, "run_times": {"this_calculation": ["The learned potential PET-MAD, relaxation, and finite-displacement phonons in a supercell (256 atoms, 12 displacements): 17 s on 4 vCPUs (AMD EPYC).", "phonopy, phonon spectrum and thermal properties from given force constants (2 atoms): 2 s on 4 vCPUs (Intel Xeon).", "phonopy, phonon dispersion from given force constants (2 atoms): 2 s on 4 vCPUs (Intel Xeon).", "Together these used 84 vCPU-seconds."]}}